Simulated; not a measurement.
{"formula": "Sc3Hf4Zr2", "space_group": "P-1", "property": "electric field gradients and quadrupole couplings", "method": {"name": "r²SCAN", "program": "dft", "known_error": "In our tests on 74 crystals, 83 quadrupole couplings of various elements lay typically 10% from the measured ones, and within 25% four times in five, though small ones can be far off."}, "notes": ["The gradients are for atoms at rest. Vzz is the tensor's principal value of largest size. A coupling is the size of eQVzz/h, for the isotope's tabulated quadrupole moment Q (Stone, IAEA, INDC(NDS)-0833, 2021). A site's number counts its element's sites in the structure's order.", "Spin–orbit coupling is left out, which can move the gradients at and beside Hf. In our tests it moved some heavy elements' by next to nothing, and Bi's in Bi₂Se₃ by over half."], "caution": "Some of these results are doubtful; see the notes after them.", "structure": {"cell": {"a": 6.35, "b": 7.792, "c": 8.704, "alpha": 79.68, "beta": 89.89, "gamma": 78.15}, "sites": [["Sc", "2i", 0.0814, 0.1737, 0.2172], ["Sc", "2i", 0.1722, 0.8174, 0.4569], ["Sc", "2i", 0.2536, 0.5029, 0.9992], ["Hf", "2i", 0.0009, 0.4958, 0.6678], ["Hf", "2i", 0.094, 0.1376, 0.8765], ["Hf", "2i", 0.3295, 0.1863, 0.5441], ["Hf", "2i", 0.4195, 0.8323, 0.778], ["Zr", "2i", 0.4138, 0.8543, 0.1208], ["Zr", "2i", 0.4995, 0.5011, 0.3314]], "relaxed_in": "r²SCAN", "starting_structure": "a calculated one from the Alexandria database"}, "values": {"sites": {"Sc1": {"Vzz_1e21_V_per_m2": 1.37, "asymmetry": 0.41, "Vzz_axis": "towards a neighbouring Sc", "isotope": "45Sc", "quadrupole_coupling_size_MHz": 7.29, "highest_NQR_line_MHz": 1.54}, "Sc2": {"Vzz_1e21_V_per_m2": -2.48, "asymmetry": 0.83, "Vzz_axis": "at 89° to its shortest bond (to Sc)", "isotope": "45Sc", "quadrupole_coupling_size_MHz": 13.2, "highest_NQR_line_MHz": 2.62}, "Sc3": {"Vzz_1e21_V_per_m2": 1.44, "asymmetry": 0.73, "Vzz_axis": "at 88° to its shortest bond (to Sc)", "isotope": "45Sc", "quadrupole_coupling_size_MHz": 7.64, "highest_NQR_line_MHz": 1.54}, "Hf1": {"Vzz_1e21_V_per_m2": -9.91, "asymmetry": 0.19, "isotope": "177Hf", "quadrupole_coupling_size_MHz": 807, "highest_NQR_line_MHz": 172}, "Hf2": {"Vzz_1e21_V_per_m2": -16.6, "asymmetry": 0.38, "isotope": "177Hf", "quadrupole_coupling_size_MHz": 1352, "highest_NQR_line_MHz": 286}, "Hf3": {"Vzz_1e21_V_per_m2": -8.3, "asymmetry": 0.65, "isotope": "177Hf", "quadrupole_coupling_size_MHz": 676, "highest_NQR_line_MHz": 138}, "Hf4": {"Vzz_1e21_V_per_m2": 5.92, "asymmetry": 0.46, "isotope": "177Hf", "quadrupole_coupling_size_MHz": 483, "highest_NQR_line_MHz": 101}, "Zr1": {"Vzz_1e21_V_per_m2": -6.96, "asymmetry": 0.41, "isotope": "91Zr", "quadrupole_coupling_size_MHz": 29.6, "highest_NQR_line_MHz": 8.62}, "Zr2": {"Vzz_1e21_V_per_m2": -5.09, "asymmetry": 0.59, "isotope": "91Zr", "quadrupole_coupling_size_MHz": 21.7, "highest_NQR_line_MHz": 6.14}}}, "ground_state": {"method": "r²SCAN", "program": "dft", "energy_above_hull_meV_per_atom": 44, "magnetic_order": "none"}, "notes_on_the_results": {"notes": ["At Hf1, Hf2, Hf3, Hf4, Zr1 and Zr2, a coarser mesh of k-points may change the gradient by up to a quarter, or by 0.04 × 10²¹ V/m² where it is small.", "Where the asymmetry is near 1, Vzz's sign and axis say little."]}, "run_times": {"this_property": ["r²SCAN single point with electric field gradients, 2 runs (18 atoms): 1.8 min (240 k-points) and 2.5 min (480 k-points) on 16 vCPUs (Intel Xeon)."]}}